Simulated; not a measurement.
{"formula": "C14H12O4S", "space_group": "Cc", "property": "orbital make-up of the electronic states", "method": {"name": "r²SCAN+rVV10, with Löwdin's projections of the states", "program": "our DFT code", "known_error": "In our tests on 61 crystals, our DFT code and VASP agreed within 0.05 eV on a centre and 1 point on a share nine times in ten, but another choice of orbitals often changes a share by 10 to 60% of itself, and typically moves a centre by 0.1 eV, or by 0.3 for an early metal's d and 0.7 for a metal's p."}, "notes": ["Our DFT code projects the states on free atoms' orbitals, made orthogonal by Löwdin's method, and our own script averages over energy, so counts and shares are approximate.", "A shell's centre is the mean energy of the middle 80% of its filled states, over all its element's atoms, and its marks are the means around their 10% and 90% points. Its count includes its share of the bonds, so a formally empty shell has one too.", "Energies are from the valence-band top, and states are counted down to −12 eV. A shell may have gaps between its marks, so its centre is a mean and needn't be a level. Weight in a distant band can pull a mark far out, and the centre too.", "The shares of the highest filled and the lowest empty state are means over any states that are degenerate with them. Those within 0.3 eV can differ, since a flatter band nearby can outweigh that state.", "The rest of the states lies in shells that aren't named, such as most elements' outer s, or in no orbital, as between the atoms.", "The remaining notes are on the crystal's structure and ground state.", "In a crystal of molecules, the gap in r²SCAN+rVV10 was typically 35 to 45% narrower than by G₀W₀ in our tests."], "caution": "Some of these results are doubtful; see the notes after them.", "structure": {"cell": {"a": 7.732, "b": 14.651, "c": 10.453, "beta": 95.21}, "sites": [["C", "4a", 0, 0.0067, 0], ["C", "4a", -0.0049, 0.1752, 0.7235], ["C", "4a", 0.0197, 0.4433, 0.0241], ["C", "4a", 0.0475, 0.0835, 0.9158], ["C", "4a", 0.1398, 0.2279, 0.7635], ["C", "4a", 0.1917, 0.1381, 0.9537], ["C", "4a", 0.2393, 0.2099, 0.8788], ["C", "4a", 0.2503, 0.1433, 0.3179], ["C", "4a", 0.2685, 0.2105, 0.4156], ["C", "4a", 0.336, 0.0621, 0.3126], ["C", "4a", 0.3667, 0.2092, 0.5306], ["C", "4a", 0.4599, 0.0242, 0.406], ["C", "4a", 0.45, 0.3969, 0.3002], ["C", "4a", 0.4827, 0.1395, 0.5919], ["H", "4a", 0.0125, 0.4588, 0.3797], ["H", "4a", -0.1005, 0.0366, 0.4518], ["H", "4a", 0.1136, -0.0357, 0.0283], ["H", "4a", 0.1118, 0.4862, 0.0811], ["H", "4a", 0.1584, 0.1614, 0.2372], ["H", "4a", 0.194, 0.2722, 0.3944], ["H", "4a", 0.2702, 0.1233, 0.0423], ["H", "4a", 0.3063, 0.0206, 0.2272], ["H", "4a", 0.3529, 0.2507, 0.9078], ["H", "4a", 0.3358, 0.4371, 0.2705], ["H", "4a", 0.4536, 0.4671, 0.5887], ["H", "4a", 0.4168, 0.3086, 0.1352], ["O", "4a", 0.0515, 0.3472, 0.2023], ["O", "4a", 0.0609, 0.3362, 0.5706], ["O", "4a", 0.2626, 0.3944, 0.7502], ["O", "4a", 0.3682, 0.2874, 0.6063], ["S", "4a", 0.1965, 0.3203, 0.671]], "relaxed_in": "r²SCAN+rVV10", "starting_structure": "a measured one from the Crystallography Open Database"}, "values": {"filled_shells": {"C 2p": {"electrons_per_atom": 2.8, "centre_eV": -4.61, "lower_mark_eV": -9.4, "upper_mark_eV": -0.9}, "H 1s": {"electrons_per_atom": 0.7, "centre_eV": -5.18, "lower_mark_eV": -9.8, "upper_mark_eV": -2.8}, "O 2p": {"electrons_per_atom": 4.6, "centre_eV": -3.69, "lower_mark_eV": -7.6, "upper_mark_eV": -0.7}, "S 3p": {"electrons_per_atom": 1.5, "centre_eV": -7.29, "lower_mark_eV": -10.6, "upper_mark_eV": -3.7}}, "shares_within_0.3_eV_of_the_valence_band_top_percent": {"O 2p": 53, "C 2p": 42, "H 1s": 1, "the rest": 3}, "shares_within_0.3_eV_of_the_conduction_band_bottom_percent": {"C 2p": 92, "O 2p": 2, "S 3p": 1, "the rest": 4}, "shares_of_the_highest_filled_state_percent": {"C 2p": 62, "O 2p": 36, "the rest": 2}, "shares_of_the_lowest_empty_state_percent": {"C 2p": 92, "O 2p": 2, "the rest": 5}}, "ground_state": {"method": "r²SCAN+rVV10", "program": "our DFT code", "energy_above_hull_meV_per_atom": 261, "magnetic_order": "none"}, "notes_on_the_results": {"notes": ["What a shell has below the lowest energy that is counted, as in the 2s bands of N, O and F, is left out, so its count can be short. That limit may run through a band here, so the marks and centres of S 3p may depend on it.", "The remaining notes are on the crystal's structure and ground state.", "Its volume ends 7% smaller than in the measured structure from which it began. The calculation leaves out thermal and zero-point expansion."]}, "run_times": {"this_property": ["Our DFT code, r²SCAN+rVV10 single point with density of states (62 atoms, 48 k-points, 384-point k-mesh for the density of states): 3.4 min on 16 vCPUs (AMD EPYC)."]}}